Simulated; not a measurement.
{"step": "Al(CH3)3Br* + MoBr3* → Al(CH3)2Br* + Mo(CH3)Br3*", "face": "Mo(110)", "about": "Part of a network of reactions for the thermal atomic layer deposition of Mo on itself. The slab was cut from the crystal at rev-vdW-DF2's lattice (a = 3.149 Å), and is 6.7 Å thick, with its lowest 50% of atoms held. In rev-vdW-DF2's tests of this slab with Cl, CO and an adatom, a finer k-mesh than the energies' moved an energy of adsorption by up to 0.03 eV (1.5%), a wider cell (where the site was the same) by 0.02 eV (0.8%), and more held layers by 0.02 eV (0.9%), where the percentages are of those energies' mean size. ", "method": "Plane-wave PAW DFT in our DFT code. rev-vdW-DF2 made the structures and vibrations, from starts that learned potentials proposed, and r²SCAN+rVV10, optB88-vdW and RPBE are single points on those structures. optB88-vdW is close kin to rev-vdW-DF2, so their agreement shows little, and RPBE has no dispersion, so it binds large fragments too weakly. A star marks what is adsorbed. Each fragment is alone in its cell on a clean face, where a film that grows is crowded and rough. Energies are electronic, with no zero-point energy unless they say so. The slab is Mo64, with its lowest 32 atoms held, in a cell of 1.12 nm² by 25 Å, with a dipole correction. Its k-mesh is 2×2 shifted for structures and 3×3 for energies, which are extrapolated from a Gaussian smearing of 0.2 eV. Each energy had a search for lower electronic states. rev-vdW-DF2's also tested for a magnet, and the other methods have spin only where it found one. Wavenumbers are with the slab held still, so by the reduced mass the stretch of a bond to one of its atoms is too low, by up to about half where that atom is much the lighter. Reactants and products are each at their lowest found, and apart, from runs that aren't among those timed here. Atoms count as bonded within 1.22 times the sum of their covalent radii plus 0.1 Å, and hollows of different stacking aren't told apart.", "search": "The learned potential PET-MAD began 36 scans and 80 guesses with the bonds half made, and refined the lowest. Another learned potential climbed from 32 copies of the lowest tops. DFT tried 2 of the lowest paths, and a lower one may exist. Moves between sites and conformers are taken to be faster than the step. One calculator jumped between all these structures, which is the likely cause of any warning on its trajectory's energy.", "known_errors": ["Against 15 barriers of small molecules on Ru, Rh, Ir and NiAl, derived from measurements (three are those of functionals that match molecular beams, one of them RPBE), the mean absolute error was 0.41 eV (46% of the mean size) in rev-vdW-DF2, 0.50 (55%) in r²SCAN+rVV10, 0.35 (39%) in optB88-vdW and 0.16 (18%) in RPBE. On average rev-vdW-DF2 put the 7 from the gas 0.56 eV (77%) too low, the 5 splittings on the surface 0.29 eV (31%) too low and the 3 recombinations 0.28 eV (22%) too high. In rev-vdW-DF2, 29 differences between them of over 0.2 eV (0.87 on average) were 58% off, and 86% had the right sign. So rev-vdW-DF2 missed our pass mark (0.2 eV and 25%, with differences under 50% off and 85% right in sign). RPBE met it. Trends between faces are barely tested. No measured case had a halogen, a precursor or a large ligand, or was on Mo or a silicide.", "In all 26 whole reactions that were checked against tabulated enthalpies (of metal halides, carbonyls and RuO₄), all four methods put the way from the gaseous precursor to the film too far uphill, by a mean 1.6 to 1.9 eV a molecule (47% to 57% of the mean size). Their spread doesn't show this error, and how it's shared among the steps is unknown.", "A random 162 steps were searched again on PET-MAD alone, about three times as hard and from another seed. In rev-vdW-DF2 its top was over 0.1 eV lower (about 14% of a typical barrier) in 24, and that much higher in 11. Only 10 of the lower ones were converged saddles that lead to the products, and those were at most 0.5 eV lower.", "As a test of the program alone, VASP made r²SCAN+rVV10 single points on the same structures for 1099 steps of smaller fragments without spin. Its barriers differed from our DFT code's by a mean 0.004 eV (0.6% of their mean size), and by at most 0.03."], "outcome": "On the lowest proposed path DFT couldn't converge this step's saddle, so the barrier is only an estimate, which may be too high or too low. The top is no stationary point: DFT relaxed it with its reacting coordinates held where PET-MAD's path was highest, and with springs on any other bond within the adsorbate that was about to part. Its distances from the slab were held too, as a first relaxation slid away from that point or was otherwise unsound. ", "in_rev-vdW-DF2": {"apart": {"Al(CH3)3Br*": "Br to 3 Mo; C to 1 Mo", "Mo(CH3)Br3*": "Mo to 3 Mo; Br to 3 Mo (×3); C to 1 Mo; H to 1 Mo"}, "along_the_path": {"top": {"eV_against_the_top_on_the_structures_mesh": 0.0, "parting_Al1–C3_Å": 2.01, "forming_C3–Mo15_Å": 3.64, "bonded": "Br to 3 Mo (×3); Mo to 4 Mo; Br to 2 Mo"}}, "at_the_top": {"bonds_to_the_slab_Å": {"Br2–Mo(s)": [2.66, 2.68, 2.87], "Mo15–Mo(s)": [2.43, 2.48, 2.54, 3.34], "Br16–Mo(s)": [2.69, 2.76], "Br17–Mo(s)": [2.68, 2.77, 3.0], "Br18–Mo(s)": [2.64, 2.87, 2.93]}, "own_bonds_Å": {"Al1–Br2": 2.89, "Al1–C3": 2.01, "Al1–C7": 1.96, "Al1–C11": 1.98, "Mo15–Br16": 2.88, "Mo15–Br17": 2.74, "Mo15–Br18": 3.04}, "bader_charge_e": -1.9, "bader_charges_e": {"Al1": 2.24, "Br2": -0.59, "C3": -0.74, "C7": -0.71, "C11": -0.73, "Mo15": 0.34, "Br16": -0.53, "Br17": -0.52, "Br18": -0.53}, "work_function_eV": {"clean": 4.84, "with_it": 4.22}, "d_band_centre_of_the_bonded_atoms_when_clean_eV": -0.21, "largest_move_of_a_slab_atom_Å": 0.13, "wavenumbers_cm-1": "37i 19 23 34 47 51 54 69 81 83 87 89 98 102 113 123 125 130 145 147 154 158 167 175 200 211 291 495 534 551 590 599 645 664 707 740 1035 1159 1182 1334 1370 1374 1379 1401 1405 2641 2834 2837 2921 2928 2933 2985 2994 3006", "structure_Å": "Al1 0.00 0.00 3.54; Br2 1.04 2.32 2.16; C3 -1.52 -1.02 2.71; H4 -2.31 -0.30 2.41; H5 -1.13 -1.62 1.85; H6 -1.99 -1.75 3.40; C7 -0.55 1.22 4.98; H8 0.28 1.80 5.40; H9 -0.99 0.63 5.81; H10 -1.32 1.92 4.65; C11 1.79 -0.84 3.49; H12 2.03 -1.28 2.50; H13 2.59 -0.13 3.75; H14 1.83 -1.68 4.21; Mo15 -2.60 -4.39 1.88; Br16 -2.51 -7.22 2.44; Br17 0.11 -4.21 2.29; Br18 -5.11 -2.73 2.30; Mo(s) -0.44 1.65 0.03; Mo(s) 2.36 1.56 -0.01; Mo(s) 1.35 4.19 0.00; Mo(s) -0.41 -6.09 0.01; Mo(s) -1.32 -3.49 0.02; Mo(s) -3.19 -6.10 0.09; Mo(s) -4.02 -3.55 0.03; Mo(s) -2.19 -8.68 0.12; Mo(s) 1.45 -3.56 0.07; Mo(s) -6.83 -3.50 0.05; Mo(s) -5.03 -0.93 0.07"}}, "notes": ["MoBr3* has no energy, as it relaxed to MoBr* + 2 Br*.", "Al(CH3)2Br* has no energy, as it relaxed to Al(CH3)2* + Br*."], "doubts": ["Some of these results are doubtful; see the notes after them."], "notes_on_the_results": {"doubts": ["Al(CH3)3Br* has a pose 1.26 eV lower in rev-vdW-DF2 that counts as broken, though its Al–C distance is only 2.76 Å, so its energy depends on where a bond is taken to end."]}, "run_times": ["a search for a fragment's poses with the learned potential PET-MAD (78 atoms): 495 s on 16 vCPUs (AMD EPYC).", "a search for a step's saddles with the learned potential PET-MAD (82 atoms): 1,957 s on 16 vCPUs (Intel Xeon).", "rev-vdW-DF2 search for a saddle and its ends in our DFT code, with the learned potential PET-MAD choosing the steps (82 atoms): 3,731 s on 16 vCPUs (Intel Xeon).", "rev-vdW-DF2 relaxation of a slab in our DFT code (64 atoms): 29 s on 16 vCPUs (AMD EPYC).", "rev-vdW-DF2 single point on a slab in our DFT code, with a search for lower electronic states, 3 runs (64 to 82 atoms): 20 to 806 s each on 16 vCPUs (AMD EPYC).", "r²SCAN+rVV10 single point on a slab in our DFT code, with a search for lower electronic states, 2 runs (64 to 82 atoms): 166 to 245 s each on 16 vCPUs (AMD EPYC).", "optB88-vdW single point on a slab in our DFT code, with a search for lower electronic states, 2 runs (64 to 82 atoms): 41 to 59 s each on 16 vCPUs (AMD EPYC).", "RPBE single point on a slab in our DFT code, with a search for lower electronic states, 2 runs (64 to 82 atoms): 45 to 101 s each on 16 vCPUs (AMD EPYC).", "searches for saddles and their ends with a learned potential, and not DFT (82 atoms): 33 s on one shared H100.", "rev-vdW-DF2 relaxation of a held top in our DFT code, with the learned potential PET-MAD choosing the steps (82 atoms): 381 s on 16 vCPUs (Intel Xeon).", "rev-vdW-DF2 force constants of an adsorbate by finite differences in our DFT code, 3 runs (82 atoms): 584 to 979 s each on 16 vCPUs (AMD EPYC)."]}